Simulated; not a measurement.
{"formula": "ZrIr4Zn2Ge", "space_group": "P4/mmm", "property": "electric field gradients and quadrupole couplings", "method": {"name": "r²SCAN", "program": "dft", "known_error": "These runs use's own PAW data, which differ from the ground state's."}, "notes": ["The gradients are for atoms at rest. Vzz is the tensor's principal value of largest size. A coupling is the size of eQVzz/h, for the isotope's tabulated quadrupole moment Q (Stone, IAEA, INDC(NDS)-0833, 2021). A site's number counts its element's sites in the structure's order.", "Spin–orbit coupling is left out, which can move the gradients at and beside Ir. In our tests it moved some heavy elements' by next to nothing, and Bi's in Bi₂Se₃ by over half."], "caution": "Some of these results are doubtful; see the notes after them.", "structure": {"cell": {"a": 4.19, "c": 6.676}, "sites": [["Zr", "1a", 0, 0, 0], ["Ir", "4i", 0, 0.5, 0.2705], ["Zn", "1b", 0, 0, 0.5], ["Zn", "1c", 0.5, 0.5, 0], ["Ge", "1d", 0.5, 0.5, 0.5]], "relaxed_in": "r²SCAN", "starting_structure": "a calculated one from the Open Quantum Materials Database"}, "values": {"sites": {"Zr": {"Vzz_1e21_V_per_m2": -1.77, "asymmetry": 0.0, "isotope": "91Zr", "quadrupole_coupling_size_MHz": 7.53, "highest_NQR_line_MHz": 2.26}, "Ir": {"Vzz_1e21_V_per_m2": 10.6, "asymmetry": 0.41, "Vzz_axis": "along c", "isotope": "191Ir", "quadrupole_coupling_size_MHz": 208, "highest_NQR_line_MHz": 107}, "Zn1": {"Vzz_1e21_V_per_m2": -3.34, "asymmetry": 0.0, "isotope": "67Zn", "quadrupole_coupling_size_MHz": 9.86, "highest_NQR_line_MHz": 2.96}, "Zn2": {"Vzz_1e21_V_per_m2": 0.99, "asymmetry": 0.0, "isotope": "67Zn", "quadrupole_coupling_size_MHz": 2.93, "highest_NQR_line_MHz": 0.88}, "Ge": {"Vzz_1e21_V_per_m2": -0.58, "asymmetry": 0.0, "isotope": "73Ge", "quadrupole_coupling_size_MHz": 2.76, "highest_NQR_line_MHz": 0.459}}}, "ground_state": {"method": "r²SCAN", "program": "dft", "energy_above_hull_meV_per_atom": 39, "magnetic_order": "none"}, "notes_on_the_results": {"notes": ["By Löwdin's projections in the DFT code, Ir's d orbitals hold 8.24 electrons, and dxy + dx²−y² − (dxz + dyz)/2 − dz² is −0.08, with z along the axis of Vzz. These counts move charge from anions to cations, so they compare only between sites with like neighbours, and to about 0.03 electron. A positive imbalance makes Vzz more positive, but uneven p orbitals, which aren't counted, often outweigh it.", "The gradient at Ir is less sure than the known error says.", "At Zr, Zn1, Zn2 and Ge, a coarser mesh of k-points may change the gradient by up to a quarter, or by 0.04 × 10²¹ V/m² where it is small."]}, "run_times": {"this_property": ["r²SCAN single point with electric field gradients (8 atoms, 3,388 k-points): 62 s on 4 vCPUs (Intel Xeon).", "r²SCAN single point with electric field gradients on a coarser k-mesh as a check (8 atoms, 1,536 k-points): 49 s on 4 vCPUs (Intel Xeon).", "r²SCAN single point (8 atoms, 720 k-points): 21 s on 4 vCPUs (AMD EPYC).", "Together these used 8.8 vCPU-minutes."]}}